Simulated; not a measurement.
{"formula": "Ta6WRh", "space_group": "I4/mmm", "property": "orbital make-up of the electronic states", "method": {"name": "r²SCAN, with Löwdin's projections of the states", "program": "our DFT code", "known_error": "In our tests on 61 crystals, our DFT code and VASP agreed within 0.05 eV on a centre and 1 point on a share nine times in ten, but another choice of orbitals often changes a share by 10 to 60% of itself, and typically moves a centre by 0.1 eV, or by 0.3 for an early metal's d and 0.7 for a metal's p."}, "notes": ["Our DFT code projects the states on free atoms' orbitals, made orthogonal by Löwdin's method, and our own script averages over energy, so counts and shares are approximate.", "A shell's centre is the mean energy of the middle 80% of its filled states, over all its element's atoms, and its marks are the means around their 10% and 90% points. Its count includes its share of the bonds, so a formally empty shell has one too.", "Energies are from the Fermi level, and states are counted down to −12 eV, or −17 for Ta 5d and W 5d. A shell may have gaps between its marks, so its centre is a mean and needn't be a level. Weight in a distant band can pull a mark far out, and the centre too.", "Densities of states are of both spins, and are converged to about 5%, except beside narrow peaks and in dips. Those at the Fermi level are averaged over about 0.1 eV, so beside a steep edge they take in its tail.", "The rest of the states lies in shells that aren't named, such as most elements' outer s, or in no orbital, as between the atoms. Most metals' empty p shells aren't projected on, so their neighbours' counts and shares take in part of that weight.", "These states are calculated without spin–orbit coupling, which would split Ta 5d and W 5d."], "values": {"filled_shells": {"Ta 5d": {"electrons_per_atom": 4.0, "centre_eV": -2.16, "lower_mark_eV": -4.4, "upper_mark_eV": -0.6}, "W 5d": {"electrons_per_atom": 5.1, "centre_eV": -2.13, "lower_mark_eV": -4.4, "upper_mark_eV": -0.7}, "Rh 4d": {"electrons_per_atom": 8.1, "centre_eV": -3.52, "lower_mark_eV": -4.8, "upper_mark_eV": -1.6}}, "states_at_the_fermi_level_per_eV_per_atom": 0.58, "mean_states_per_eV_per_atom_in_ranges_from_the_fermi_level": {"−1.5 to 0 eV": 1.12, "−0.3 to 0 eV": 0.62, "0 to 0.3 eV": 0.56, "0 to 1.5 eV": 0.65}, "shares_at_the_fermi_level_percent": {"Ta 5d": 63, "Rh 4d": 10, "W 5d": 9, "the rest": 17}, "states_at_the_fermi_level_per_eV_per_atom_of_its_element": {"Ta 5d": 0.49, "W 5d": 0.42, "Rh 4d": 0.48}}, "structure": {"cell": {"a": 4.558, "c": 13.188}, "sites": [["Ta", "4e", 0, 0, 0.2476], ["Ta", "8g", 0, 0.5, 0.1216], ["W", "2a", 0, 0, 0], ["Rh", "2b", 0, 0, 0.5]], "relaxed_in": "r²SCAN", "starting_structure": "a calculated one from the Alexandria database"}, "ground_state": {"method": "r²SCAN", "program": "our DFT code", "energy_above_hull_meV_per_atom": 15, "magnetic_order": "none"}, "notes_on_the_results": {"notes": ["Within 1.5 eV of the Fermi level the density of states, per eV and atom and averaged over about 0.1 eV, is highest (1.41) at the lower end of that range. Within 1.5 eV of the Fermi level it is lowest (0.33) at +1.40 eV."]}, "run_times": {"this_property": ["Our DFT code, r²SCAN single point with density of states (8 atoms, 8×8×8 k-mesh, 15×15×15 k-mesh for the density of states): 10 s on 16 vCPUs (AMD EPYC)."]}}